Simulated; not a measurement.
{"formula": "MgHfN2", "space_group": "I4_1/amd", "property": "point defect", "of": {"defect": "Ce on Mg's site"}, "method": {"name": "r²SCAN supercell at one k-point, searched from several starting structures in PBEsol, corrected for its size, and set against HSE06's band edges", "program": "VASP 6.6.1, with our DFT code for the band edges and the permittivity, and pydefect 0.10.1 for the correction", "known_error": "Levels of a 4f shell weren't checked against measurement, but in r²SCAN Eu's lay 1.1 and 2.9 eV nearer the valence band, in two crystals, than an empirical model of spectra puts them; formation energies were 0.5 eV off for Schottky and Frenkel pairs, nearly all in halides, and a like calculation of neutral oxygen vacancies was 0.8 eV off."}, "notes": ["Charges from +2 to −2 were calculated, in a supercell of 80 atoms whose images lie 9.9 Å apart. There, at one mean-value k-point, away from Γ, VASP relaxed 17 defect structures with PBEsol, and then, with r²SCAN, the best at each charge that the defect held. A relaxation stops, often at its first step in the second functional, once it is predicted to gain under 4 meV more in the first or 8 meV in the second, and that gain is counted. One that runs out of steps may have up to 50 meV left. The size correction (after Kumagai and Oba) uses a static permittivity of 38 to 46 by axis.", "Where Ce has a partly filled d or f shell, its levels are less sure, since r²SCAN misplaces such a shell. Spin–orbit coupling is left out, though it is strong in the f shell of Ce.", "Only the nearest neighbours are listed, so longer bonds may be left out.", "The remaining notes are on the crystal's structure and ground state.", "The gap in r²SCAN is typically 20 to 30% too narrow, by our tests."], "caution": "Some of these results are doubtful; see the notes after them.", "values": {"host_band_gap_eV": 1.78, "stable_charges": [2, 1, 0], "transition_levels": [{"charges": "+2/+1", "above_valence_band_eV": 1.77, "below_conduction_band_eV": 0.01, "kind": "shallow donor"}, {"charges": "+1/0", "above_valence_band_eV": 1.78, "below_conduction_band_eV": 0.0, "kind": "shallow donor"}], "formation_energy_with_fermi_level_at_valence_band_top_eV": {"+2": -2.04, "+1": -0.26, "0": 1.52}, "formation_energy_with_fermi_level_in_mid_gap_eV": -0.25, "growth_for_these_energies": {"favours_the_defect": "most", "chemical_potentials_from_elements_at_0_K_eV": {"Ce": -0.78, "Mg": 0.0}, "in_equilibrium_with": ["solid CeHfN₂ (structure by analogy)"]}}, "structure": {"origin_choice": 2, "cell": {"a": 4.418, "c": 9.142}, "sites": [["Mg", "4a", 0, 0.75, 0.125], ["Hf", "4b", 0, 0.25, 0.375], ["N", "8e", 0, 0.25, 0.1353]], "relaxed_in": "r²SCAN", "starting_structure": "a calculated one from the Open Quantum Materials Database"}, "ground_state": {"method": "r²SCAN", "program": "our DFT code", "energy_above_hull_meV_per_atom": 0, "magnetic_order": "none"}, "notes_on_the_results": {"notes": ["Aligned by the mean electrostatic potential, HSE06's valence-band top lies 0.50 eV below r²SCAN's, and its conduction-band bottom 0.04 eV above r²SCAN's, whose gap is 1.25 eV with the supercell's settings. These values leave out spin–orbit coupling, which narrows the ground state's gap by 0.06 eV. Unless it is said below, a deep level stays put while those edges move, so its depth changes by that edge's shift.", "The level (+2/+1) is shallow: no deeper state of its electron was found by a search that began in PBEsol, and a hydrogen-like model with a calculated band mass of 0.28 free-electron masses binds it by under 0.01 eV. The level (+1/0) is shallow: no deeper state of its electron was found by a search that began in PBEsol, and a hydrogen-like model with a calculated band mass of 0.28 free-electron masses binds it by under 0.01 eV.", "At a charge of +2, it has 6 N at 2.28 to 2.39 Å, where Mg had 6 N at 2.21 to 2.38 Å.", "With the Fermi level at the valence-band top, the formation energy is 4.74 eV at a charge of −1. By these runs that charge is never stable, and in a larger cell the defect may not keep it.", "N₂ is taken as no richer than at 1000 K and 1 bar, and all else is at 0 K. With the Fermi level less than 1.02 eV above the valence-band top its energy is below zero, so it would form until it had pushed the Fermi level back."]}, "run_times": {"this_property": ["Our DFT code, r²SCAN single point (8 atoms, 5×5×5 k-mesh): 7 s on 4 vCPUs (AMD EPYC).", "Our DFT code, HSE06 single point (8 atoms, 6×6×6 k-mesh): 21 s on 16 vCPUs (AMD EPYC).", "Our DFT code, r²SCAN single point with band energies (8 atoms, 245 k-points, bands at 4 k-points): 7 s on 4 vCPUs (AMD EPYC).", "Our DFT code, r²SCAN DFPT Γ-point phonons, permittivity and Born charges with their ground state (8 atoms, 245 k-points, further k-points of its own for the field's response): 14 s on 16 vCPUs (AMD EPYC).", "pydefect, finite-size charge corrections, 15 runs: 2 to 4 s each on 4 vCPUs (AMD EPYC), summing to 40 s.", "Its runs, timed or not, include those on the perfect crystal, and any on an element, but not those behind its hull of competing phases."]}}